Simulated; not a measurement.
{"formula": "BiScUO6", "space_group": "P-31c", "property": "band gap", "method": {"name": "HSE06, without phonons or spin–orbit coupling, but for the values that name the coupling", "program": "dft", "known_error": "In our three tests on gaps that end in an empty f level, HSE06 without spin–orbit coupling lay 0 to 1.1 eV above the measured optical gap."}, "notes": ["The change that spin–orbit coupling makes to the gap is from HSE06 made self-consistent with it."], "structure": {"cell": {"a": 5.587, "c": 9.634}, "sites": [["Bi", "2b", 0, 0, 0], ["Sc", "2c", "1/3", "2/3", 0.25], ["U", "2d", "2/3", "1/3", 0.25], ["O", "12i", 0.0039, 0.3583, 0.6384]], "relaxed_in": "r²SCAN", "starting_structure": "a calculated one from the Alexandria database"}, "values": {"band_gap_eV": 3.06, "gap_type": "direct", "valence_top_at": "Γ", "conduction_bottom_at": "Γ", "least_direct_gap_eV": 3.06, "band_gap_with_spin_orbit_eV": 2.79, "least_direct_gap_with_spin_orbit_eV": 2.79}, "ground_state": {"method": "r²SCAN", "program": "dft", "energy_above_hull_meV_per_atom": 57, "band_gap_eV": 1.75, "band_gap_with_spin_orbit_eV": 1.58, "magnetic_order": "none"}, "run_times": {"this_property": ["HSE06 single point with band energies (18 atoms, 48 k-points, bands at 3 k-points): 89 s on 16 vCPUs (Intel Xeon).", "HSE06 single point (18 atoms, 18 k-points): 35 s on 16 vCPUs (Intel Xeon).", "HSE06+SOC single point (18 atoms, 18 k-points): 3.8 min on 16 vCPUs (Intel Xeon).", "Together these used 93 vCPU-minutes."]}}